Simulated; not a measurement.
{"formula": "SrTi2O5", "space_group": "C2", "property": "lattice thermal conductivity", "of": {"temperature_K": 600}, "method": {"name": "the phonons' Boltzmann equation with three-phonon, four-phonon and isotope scattering, and wave-like tunnelling between branches, on forces from r²SCAN", "program": "The DFT code, phono3py 4.13 and FourPhonon 1.3, with our own scripts for the force constants", "known_error": "In our tests near 300 K, some in PBEsol, crystals that were too anharmonic for this method or had imaginary modes came out at 0.3 to 4 times the measured value."}, "notes": ["The crystal is taken as perfectly ordered, and any mixing of its elements on one kind of site, as in a solid solution, would usually lower the conductivity, and greatly if their masses differ widely.", "An element's sites are numbered in the order in which the structure lists them.", "Wavevectors q are in the reciprocal axes of the conventional cell.", "The remaining notes are on the crystal's structure and ground state.", "The gap in r²SCAN is typically 20 to 30% too narrow, by our tests."], "caution": "Some of these results are doubtful; see the notes after them.", "values": {"conductivity_W_per_m_K": null}, "structure": {"cell": {"a": 16.694, "b": 3.867, "c": 9.293, "beta": 102.14}, "sites": [["Sr", "2a", 0, 0, 0], ["Sr", "4c", 0.1409, 0.0014, 0.5013], ["Ti", "4c", 0.0384, 0.5237, 0.7088], ["Ti", "4c", 0.162, 0.4955, 0.1957], ["Ti", "4c", 0.2068, 0.4926, 0.8715], ["O", "2b", 0, 0.4898, 0.5], ["O", "4c", 0.0356, 0.9899, 0.7093], ["O", "4c", 0.0512, 0.4913, 0.1911], ["O", "4c", 0.1095, 0.4956, 0.9291], ["O", "4c", 0.154, 0.4966, 0.6804], ["O", "4c", 0.1725, 0.9949, 0.1638], ["O", "4c", 0.202, 0.498, 0.3851], ["O", "4c", 0.2356, 0.9942, 0.8964]], "relaxed_in": "r²SCAN", "starting_structure": "a guess, made by putting other elements into another crystal's structure, and relaxing or resizing it with learned potentials"}, "ground_state": {"method": "r²SCAN", "program": "dft", "energy_above_hull_meV_per_atom": 11, "magnetic_order": "none"}, "notes_on_the_results": {"notes": ["The conductivity isn't settled, since at 600 K the calculated widths of its phonons are on average 12.7% of their frequencies, and we trust this perturbation theory only up to 8%. The fitted force constants give no imaginary phonon.", "The solution itself came to 1.61 W/(m K), as a mean over directions. That and the figures below may be far off, and count as no values. In our tests, crystals that were too anharmonic mostly came out at 0.4 to 0.9 times their measured conductivities, but CuI at 4 times. The force constants were fitted to the forces in 142 randomly displaced supercells, with Born charges found by perturbation theory with r²SCAN.", "By direction, the solution came to 1.40 W/(m K) along a, 2.02 along b and 1.42 along c.", "The heat capacity is 3.13 MJ/(m³ K). In displacements as large as classical thermal motion's, the cubic forces are 20% of the harmonic ones. The strongest bonds set that figure, which says little of a loosely held atom. Over all the modes, most of which carry little heat, the phonons' widths are on average 12.7% of their frequencies. Four-phonon collisions make 27% of the scattering of those that carry the heat.", "Half of the heat is carried by phonons below 135 cm⁻¹, and nine tenths below 584, in a spectrum that reaches 876. Half is carried by free paths of over 0.49 nm, in modes that hold 4.6% of the heat capacity. Half is carried by phonons that are faster than 2.5 km/s, and half by those that live longer than 0.25 ps. These medians follow whichever modes still carry the heat, so more scattering can raise them.", "By frequency, in steps of 100 cm⁻¹ from zero, the shares of the heat are 44, 14, 10, 13, 6, 5, 4 and 3%, with 2% above 800. By branch, counted from the lowest at each wavevector, the first 6 carry 10, 17, 7, 2, 4 and 1%, and the other 66 together 58%.", "These are the 8 modes with the largest shares of the heat on this mesh of 270 wavevectors, each with its number of equivalent wavevectors, its frequency, speed and lifetime, and their joint share: branch 2 at q = (0, 0, 1/5), ×2, 34 cm⁻¹, 4.5 km/s, 7.7 ps, 5.6%; branch 2 at q = (1/3, 0, 0), ×2, 28 cm⁻¹, 3.7 km/s, 8.4 ps, 3.7%; branch 3 at q = (0, 0, 1/5), ×2, 43 cm⁻¹, 5.6 km/s, 2.7 ps, 3.1%; branch 2 at q = (1/3, 0, −1/5), ×2, 41 cm⁻¹, 4.5 km/s, 4.2 ps, 3.0%; branch 1 at q = (1/3, 0, 0), ×2, 21 cm⁻¹, 3.7 km/s, 6.8 ps, 3.0%; branch 5 at q = (0, 1/9, 0), ×2, 72 cm⁻¹, 6.3 km/s, 1.4 ps, 2.8%; branch 2 at q = (1/3, 0, 1/5), ×2, 44 cm⁻¹, 3.8 km/s, 4.2 ps, 1.8%; branch 1 at q = (1/3, 0, −1/5), ×2, 29 cm⁻¹, 3.0 km/s, 3.9 ps, 1.2%. The modes nearest Γ also stand for the longer waves that the mesh misses, so their shares, and those of the lowest frequencies, depend on the mesh. The four-phonon rates are sampled at random, so the lifetime and share of a mode that is scattered mostly that way can be far off.", "It would be 14% higher without four-phonon scattering, the same with one isotope of each element, and the same by relaxation times. Tunnelling between modes gives 71% of it, or 1.1 W/(m K), which is left out of the shares of the heat above. Our own correction for the longest sound waves, which phono3py's mesh samples poorly, gives 3% of the conductivity. In grains of 100 nm, whose walls scatter every phonon, it is 1.58 W/(m K), or 98% as much. That includes 1.1 W/(m K) of tunnelling, which was calculated again with the walls' scattering added to the modes' widths. Of the heat in those grains, tunnelling aside, half is carried below 155 cm⁻¹ and nine tenths below 591, and the lowest three branches carry 30%. With tunnelling, the conductivity within such a grain is 1.36 W/(m K) along a, 2.01 along b and 1.37 along c. Tunnelling isn't calculated again for the mean values without four-phonon scattering and with one isotope of each element, but is held at 1.1 W/(m K).", "By the fitted force constants, the lowest optical mode at Γ is 50 cm⁻¹, moving the atoms mostly along a, with 54% of its kinetic energy on Sr (48% on Sr2), 28% on O (17% on O1) and 18% on Ti (11% on Ti1); and the lowest mode of the waves that double the cell, at q = (1/2, 1/2, 1/2), is 40 cm⁻¹, with 79% of its kinetic energy on O (40% on O2 and 23% on O1) and 20% on Sr (19% on Sr1). A mode can be low because its atoms are heavy, so these shares needn't show which atom is held most loosely.", "At 600 K its phonons are strongly damped. Heat then also shifts their frequencies, which is left out, and can change the value by a third or more.", "A separate calculation of its harmonic spectrum, by frozen waves, found no imaginary mode at its own wavevectors."]}, "run_times": {"this_property": ["Drawing of randomly displaced supercells: 4 s on 4 vCPUs (AMD EPYC).", "r²SCAN single point, 144 runs: from 10 s (120 atoms, 2 k-points) to 38 s (120 atoms, 2×2×2 k-mesh) on 16 vCPUs (AMD EPYC), summing to 36 min.", "r²SCAN single point, 2 runs (72 atoms, 4 k-points): 29 to 31 s each on 4 vCPUs (AMD EPYC).", "r²SCAN DFPT permittivity and Born charges with their ground state (24 atoms, 36 k-points, further k-points of its own for the field's response): 42 s on 16 vCPUs (AMD EPYC).", "phono3py and FourPhonon, phonon Boltzmann transport with three-phonon scattering and randomly sampled four-phonon processes, after a fit of force constants to given forces (24 atoms, 270 three-phonon q-points): 23 min on 16 vCPUs (AMD EPYC).", "Together these used 16 vCPU-hours."]}}